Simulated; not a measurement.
{"formula": "ErAl2Ge2", "space_group": "P-3m1", "property": "optical response and colour of a metal", "method": {"name": "r²SCAN", "program": "our DFT code", "known_error": "In our tests on 21 metals, its reflectance near 633 nm missed the measured one by 4 percentage points in the median, but by 19 to 28 in copper, TiN and AuAl₂, and in an earlier test by 38 in VN."}, "notes": ["The spectrum is that of independent particles, without local fields or spin–orbit coupling. The free electrons' damping isn't calculated, but taken as 0.1 eV. The transitions between bands are smeared by 0.1 eV, and their lifetimes, which would smooth peaks and dips, are left out.", "A reflectance is a flat surface's at normal incidence, and the colour is that of its mirror reflection in daylight. They and ε are means over polarisations. The film is free-standing and has that mean ε, and the sunlight is AM1.5G. The sphere is far smaller than the wavelength, and a value for a range is a mean over photon energy.", "The 4f electrons of Er are held in the core, so every transition from or to them is missing.", "The lowest plasmon is taken as the first energy at which ε₁ rises through zero with an ε₂ under 2, or under 5 if that zero is sharp. The strongest peak of energy loss can lie far higher. Over 8 eV ε₁ often grazes zero, so the plasmon can be many eV wide, and another zero could have counted. Its energy hasn't been tested against measurement.", "The remaining notes are on the crystal's structure and ground state.", "Er is calculated as trivalent, with its 4f electrons held in the core, so their moment and levels are left out. Its PAW file is pslibrary's, regenerated with an added f projector that was set by agreement with VASP."], "structure": {"cell": {"a": 4.23, "c": 6.557}, "sites": [["Er", "1a", 0, 0, 0], ["Al", "2d", "1/3", "2/3", 0.3549], ["Ge", "2d", "1/3", "2/3", 0.7437]], "relaxed_in": "r²SCAN", "starting_structure": "a calculated one from the Materials Project"}, "values": {"unscreened_plasma_energy_of_free_electrons_eV": 4.97, "least_unscreened_plasma_energy_over_polarisations_eV": 1.84, "polarisation_of_plasmon_and_onset": "across c", "lowest_plasmon_eV": 15.64, "interband_onset_eV": 0.3, "reflectance_percent": {"450 nm": 45, "550 nm": 44, "633 nm": 45, "650 nm": 45}, "permittivity_at_633_nm": {"ε1": 6.8, "ε2": 15}, "interband_ε2": {"0.5 eV": 12, "0.75 eV": 16, "1 eV": 22, "1.25 eV": 13, "1.5 eV": 13, "2 eV": 14, "3 eV": 19, "5 eV": 12}, "colour_CIELAB": {"L*": 73, "a*": 0, "b*": -2, "C*": 2}, "sunlight_absorbed_by_an_opaque_piece_percent": 48, "daylight_through_a_10_nm_film_percent": 28, "width_of_hyperbolic_range_eV": 0.55, "absorption_of_a_small_sphere_in_water_um2_per_um3": {"400 to 700 nm": 11, "700 to 1350 nm": 7.6}, "mean_interband_ε2_from_800_to_2500_nm": 16}, "ground_state": {"method": "r²SCAN", "program": "our DFT code", "energy_above_hull_meV_per_atom": 0, "magnetic_order_without_4f_moments": "none"}, "notes_on_the_results": {"notes": ["The free electrons' plasma energy is 4.97 eV (5.9 across c and 1.8 along c). The plasmon is given for light polarised across c, where the crystal conducts best. That polarisation's ε₁ first rises through zero at 1.42 eV, but with an ε₂ of 12 that is too damped to count as a plasmon. The lowest zero that is sharp, or has little loss, is the plasmon at 15.64 eV.", "Up to 8 eV, the mean ε₂ of the transitions between bands has local peaks of 25 at 0.9 eV and 19 at 3.1 eV. For light polarised across c, the ε₂ of the transitions between bands first reaches 1 at 0.30 eV. A clear window, in which it stays under 1 just above the plasmon, is looked for only where the plasmon lies under 5 eV.", "Between 0.5 and 5 eV, a small sphere of it in water absorbs with its most prominent peak at 1.32 eV, where its cross-section for each volume is 11 μm² per μm³ and ε is −3.5 + 10i for the polarisation that absorbs most. By 5 eV that cross-section has risen further, to 40. The sphere's plasmon needs ε₁ near −3.5 and a small ε₂.", "From 0.32 eV to 0.87 eV the crystal is hyperbolic: ε₁ is negative for one polarisation and positive for another, and in both larger in size than ε₂. The loss matters least at 0.40 eV, where ε is −176 + 58i across c and 25 + 11i along c. Its lower end is set by the positive ε₁, and just beyond it ε is 9.3 + 11i along c. Its upper end is set by the positive ε₁, and just beyond it ε is 35 + 37i along c."]}, "run_times": {"this_property": ["Our DFT code, r²SCAN single point with independent-particle optics (5 atoms, 700 k-points, 35 empty bands): 9.1 min on 4 vCPUs (AMD EPYC)."]}}